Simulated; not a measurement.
{"formula": "TlH2AsO4", "space_group": "I-42d", "property": "orbital make-up of the electronic states", "method": {"name": "r²SCAN, with Löwdin's projections of the states", "program": "our DFT code", "known_error": "In our tests on 61 crystals, our DFT code and VASP agreed within 0.05 eV on a centre and 1 point on a share nine times in ten, but another choice of orbitals often changes a share by 10 to 60% of itself, and typically moves a centre by 0.1 eV, or by 0.3 for an early metal's d and 0.7 for a metal's p."}, "notes": ["Our DFT code projects the states on free atoms' orbitals, made orthogonal by Löwdin's method, and our own script averages over energy, so counts and shares are approximate.", "A shell's centre is the mean energy of the middle 80% of its filled states, over all its element's atoms, and its marks are the means around their 10% and 90% points. Its count includes its share of the bonds, so a formally empty shell has one too.", "What a shell has below the lowest energy that is counted, as in the 2s bands of N, O and F, is left out, so its count can be short.", "Energies are from the valence-band top, and states are counted down to −12 eV, or −17 for Tl 6s and As 4s. A shell may have gaps between its marks, so its centre is a mean and needn't be a level. Weight in a distant band can pull a mark far out, and the centre too.", "The shares of the highest filled and the lowest empty state are means over any states that are degenerate with them. Those within 0.3 eV can differ, since a flatter band nearby can outweigh that state.", "The rest of the states lies in shells that aren't named, such as most elements' outer s, or in no orbital, as between the atoms.", "These states are calculated without spin–orbit coupling, which would split Tl 6p.", "The remaining notes are on the crystal's structure and ground state.", "The gap in r²SCAN is typically 20 to 30% too narrow, by our tests.", "With spin–orbit coupling a gap in r²SCAN is usually too narrow, so it needn't be nearer the real one than the gap without."], "caution": "The crystal's structure or ground state is in some doubt; see the notes after the results.", "structure": {"cell": {"a": 7.715, "c": 7.434}, "sites": [["Tl", "4a", 0, 0, 0], ["H", "8d", 0.3506, 0.25, 0.125], ["As", "4b", 0, 0, 0.5], ["O", "16e", 0.0942, 0.6539, 0.8801]], "relaxed_in": "r²SCAN", "starting_structure": "a calculated one, made by putting other elements into a structure from the Materials Project or the Crystallography Open Database and relaxing it with the learned potential PET-OMat"}, "values": {"filled_shells": {"Tl 6s": {"electrons_per_atom": 1.9, "centre_eV": -2.0, "lower_mark_eV": -4.3, "upper_mark_eV": -0.2}, "Tl 6p": {"electrons_per_atom": 0.5, "centre_eV": -2.59, "lower_mark_eV": -4.7, "upper_mark_eV": -1.1}, "H 1s": {"electrons_per_atom": 0.4, "centre_eV": -6.81, "lower_mark_eV": -9.3, "upper_mark_eV": -3.8}, "As 4s": {"electrons_per_atom": 0.6, "centre_eV": -8.88, "lower_mark_eV": -9.6, "upper_mark_eV": -6.1}, "As 4p": {"electrons_per_atom": 1.2, "centre_eV": -4.8, "lower_mark_eV": -6.9, "upper_mark_eV": -2.7}, "O 2p": {"electrons_per_atom": 4.9, "centre_eV": -2.61, "lower_mark_eV": -6.8, "upper_mark_eV": -0.7}}, "shares_within_0.3_eV_of_the_valence_band_top_percent": {"O 2p": 60, "Tl 6s": 37, "the rest": 2}, "shares_within_0.3_eV_of_the_conduction_band_bottom_percent": {"Tl 6p": 58, "O 2p": 13, "As 4s": 9, "H 1s": 2, "As 4p": 2, "Tl 6s": 1, "the rest": 14}, "shares_of_the_highest_filled_state_percent": {"O 2p": 62, "Tl 6s": 36, "the rest": 1}, "shares_of_the_lowest_empty_state_percent": {"Tl 6p": 61, "O 2p": 12, "As 4s": 9, "H 1s": 2, "As 4p": 1, "the rest": 15}}, "ground_state": {"method": "r²SCAN", "program": "our DFT code", "energy_above_hull_meV_per_atom": 13, "magnetic_order": "none"}, "notes_on_the_results": {"notes": ["The remaining notes are on the crystal's structure and ground state.", "The crystal lies 13 meV per atom above another structure of this formula, one built by analogy with a form of KH₂AsO₄, in space group Fdd2."]}, "run_times": {"this_property": ["Our DFT code, r²SCAN single point with density of states (16 atoms, 5×5×5 k-mesh, 11×11×11 k-mesh for the density of states): 34 s on 16 vCPUs (Intel Xeon)."]}}